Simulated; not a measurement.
{"formula": "Ag12Sb4S13", "space_group": "I-43m", "property": "plasma frequency and Fermi velocity", "method": {"name": "r²SCAN", "program": "The DFT code and BoltzTraP2 26.3.1", "known_error": "In our tests on 28 metals, its plasma frequencies missed the measured ones by 13% in the median and were mostly too high, most of all in the magnets Fe and FeSn, at 1.7 and 2.6 times the measured."}, "notes": ["BoltzTraP2 interpolated the bands from 104 irreducible k-points. The sums over the Fermi surface are at 300 K, without spin–orbit coupling. The plasma frequency is Drude's, unscreened. All electrons are taken to have one mean free path λ, which isn't calculated. Correlations that make electrons heavier are left out."], "structure": {"cell": {"a": 11.173}, "sites": [["Ag", "12d", 0.25, 0.5, 0], ["Ag", "12e", 0.221, 0, 0], ["Sb", "8c", 0.2369, 0.2369, 0.2369], ["S", "2a", 0, 0, 0], ["S", "24g", 0.1235, 0.1235, 0.6429]], "relaxed_in": "r²SCAN", "starting_structure": "a calculated one from the Open Quantum Materials Database"}, "values": {"plasma_frequency_eV": 0.96, "rms_fermi_velocity_1e5_m_per_s": 0.89, "resistivity_times_mean_free_path_1e-16_ohm_m2": 54.2}, "ground_state": {"method": "r²SCAN", "program": "dft", "energy_above_hull_meV_per_atom": 36, "magnetic_order": "none"}, "notes_on_the_results": {"notes": ["On their own k-mesh, these sums have 1.07 states per eV and atom at the Fermi level.", "The remaining notes are on the crystal's structure and ground state.", "The ground state's Fermi level lies about 0.3 eV below a gap of about 1.7 eV, with 2 holes between them for every 29 atoms."]}, "run_times": {"this_property": ["r²SCAN single point with band energies, 7 runs (29 atoms, 4×4×4 k-mesh): from 11 s (bands at 20 k-points) to 2.3 min (bands at 320 k-points) on 16 vCPUs, summing to 9.8 min.", "BoltzTraP2, band interpolation and Boltzmann transport, 4 runs (29 atoms): from 2 s (8 bands, 10 irreducible k-points) to 5 s (9 bands, 104 irreducible k-points) on 4 vCPUs (AMD EPYC), summing to 14 s.", "Together these used 2.6 vCPU-hours."]}}